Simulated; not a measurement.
{"formula": "FeO(SO4)", "space_group": "C2/c", "property": "effective masses", "method": {"name": "r²SCAN+U without spin–orbit coupling or phonons, as the bare bands' conductivity masses, averaged over each edge's carriers at 300 K", "program": "The DFT code and BoltzTraP2 26.3.1"}, "notes": ["A carrier's mass is the harmonic mean over directions.", "The distance to the next band is the least at one k-point, among the states within 0.1 eV of the edge.", "The moments are held in their order, which a real crystal may have lost at 300 K. Another order, even of nearly the same energy, can halve or double a heavy mass.", "These masses can depend strongly on the U, and with the same U two codes differed by a quarter in one of our tests. Real carriers in such a crystal may hop as small polarons, which are left out.", "The remaining notes are on the crystal's structure and ground state.", "In our tests on oxides, the gap in r²SCAN with a U missed measured ones by 0.5 eV on average, and was about as often too wide as too narrow.", "r²SCAN+U can choose the wrong magnetic order, or give one to a crystal that really has none."], "caution": "Some of these results are doubtful; see the notes after them.", "values": {"electron_mass_mₑ": 3.7, "electron_masses_by_direction_mₑ": {"at 2° from c": 1.3, "along b": 21, "at 2° from the normal to the bc plane": 39}, "electron_density_of_states_mass_mₑ": 6.3, "effective_density_of_conduction_states_at_300_K_per_cm3": 4e+20, "distance_to_the_next_conduction_band_of_its_spin_eV": 0.52, "hole_mass_mₑ": 10, "hole_masses_by_direction_mₑ": {"at 11° from the normal to the bc plane": 6.1, "at 11° from c": 13, "along b": 19}, "hole_density_of_states_mass_mₑ": 9.8, "effective_density_of_valence_states_at_300_K_per_cm3": 7.7e+20, "distance_to_the_next_valence_band_of_its_spin_eV": 0.0}, "structure": {"cell": {"a": 6.723, "b": 7.961, "c": 6.71, "beta": 114.6}, "sites": [["Fe", "4a", 0, 0, 0], ["S", "4e", 0, 0.3306, 0.25], ["O", "4e", 0, 0.9217, 0.25], ["O", "8f", 0.0944, 0.2227, 0.1291], ["O", "8f", 0.1746, 0.4355, 0.4054]], "relaxed_in": "r²SCAN+U (U = 2.5 eV on Fe)", "starting_structure": "a calculated one from the Alexandria database"}, "ground_state": {"method": "r²SCAN+U", "program": "dft", "energy_above_hull_meV_per_atom": 159, "magnetic_order": "antiferromagnetic"}, "notes_on_the_results": {"notes": ["The gap of these bands, 0.75 eV, is well under HSE06's, 1.82, but HSE06 can overstate the gaps of such compounds, so either may be the nearer.", "The magnetic cell is twice as large as the crystal's primitive cell. That folds the bands, so the next band can be the same one, brought from another wavevector.", "The remaining notes are on the crystal's structure and ground state.", "In its magnetic order, a distortion shifts atoms by up to 0.02 Å, which is averaged out in the structure that is given."], "on_the_method": {"known_error": "We have no test on magnets or on bands as narrow as its electrons' and holes', whose masses depend strongly on the functional and the U, and whose real carriers often hop as small polarons."}}, "run_times": {"this_property": ["r²SCAN+U single point with band energies, 6 runs (28 atoms, 135 k-points, spin-polarised): from 22 s (bands at 1 k-point) to 3.7 min (bands at 300 k-points) on 16 vCPUs, summing to 11 min.", "BoltzTraP2, band interpolation and Boltzmann transport (28 atoms, 18 bands, 390 irreducible k-points): 9 s on 4 vCPUs (Intel Xeon).", "Together these used 3.0 vCPU-hours."]}}